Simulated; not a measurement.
{"step": "MoBr4* + SiCl3* → MoBr3* + SiBrCl3*", "face": "tetragonal MoSi₂(112)", "about": "Part of a network of reactions for the thermal atomic layer deposition of MoSi2 on itself. The slab was cut from the crystal at rev-vdW-DF2's lattice (a = 3.215, c = 7.867 Å), and is 8.3 Å thick, with its lowest 57% of atoms held and Si outermost. In rev-vdW-DF2 it had the lowest surface energy of 19 endings of 9 low-index faces that aren't polar, each in its smallest cell, at chemical potentials midway between those of the film's equilibria with its two neighbouring solids. In rev-vdW-DF2's tests of this slab with Cl, CO and an adatom, a finer k-mesh than the energies' moved an energy of adsorption by up to 0.02 eV (1.8%), a wider cell (where the site was the same) by 0.03 eV (2.3%), and more held layers by 0.09 eV (7.4%), where the percentages are of those energies' mean size. Its outer atoms shift off their symmetric places, in patterns that lie within 0.02 eV a cell of one another. The film is taken to be this form of the crystal, though it may grow in another, or be amorphous.", "method": "Plane-wave PAW DFT in our DFT code. rev-vdW-DF2 made the structures and vibrations, from starts that learned potentials proposed, and r²SCAN+rVV10, optB88-vdW and RPBE are single points on those structures. optB88-vdW is close kin to rev-vdW-DF2, so their agreement shows little, and RPBE has no dispersion, so it binds large fragments too weakly. A star marks what is adsorbed. Each fragment is alone in its cell on a clean face, where a film that grows is crowded and rough. Energies are electronic, with no zero-point energy unless they say so. The slab is Mo24Si60, with its lowest 48 atoms held, in a cell of 1.24 nm² by 27.5 Å, with a dipole correction. Its k-mesh is 2×2 shifted for structures and 3×3 for energies, which are extrapolated from a Gaussian smearing of 0.2 eV. Each energy had a search for lower electronic states. rev-vdW-DF2's also tested for a magnet, and the other methods have spin only where it found one. Wavenumbers are with the slab held still, so by the reduced mass the stretch of a bond to one of its atoms is too low, by up to about half where that atom is much the lighter. Reactants and products are each at their lowest found, and apart, from runs that aren't among those timed here. For a metal complex that any cycle doses, a whole silane, H2, O2, O3 and N2O, that is only among the forms in which it lands from the gas. Atoms count as bonded within 1.22 times the sum of their covalent radii plus 0.1 Å, and hollows of different stacking aren't told apart.", "search": "The learned potential PET-MAD began 18 scans and 40 guesses with the bonds half made, and refined the lowest, which it also tried at 24 other places. Another learned potential climbed from 32 copies of the lowest tops. DFT tried 2 of the lowest paths, and a lower one may exist. Moves between sites and conformers are taken to be faster than the step. One calculator jumped between all these structures, which is the likely cause of any warning on its trajectory's energy.", "known_errors": ["Against 15 barriers of small molecules on Ru, Rh, Ir and NiAl, derived from measurements (three are those of functionals that match molecular beams, one of them RPBE), the mean absolute error was 0.41 eV (46% of the mean size) in rev-vdW-DF2, 0.50 (55%) in r²SCAN+rVV10, 0.35 (39%) in optB88-vdW and 0.16 (18%) in RPBE. On average rev-vdW-DF2 put the 7 from the gas 0.56 eV (77%) too low, the 5 splittings on the surface 0.29 eV (31%) too low and the 3 recombinations 0.28 eV (22%) too high. In rev-vdW-DF2, 29 differences between them of over 0.2 eV (0.87 on average) were 58% off, and 86% had the right sign. So rev-vdW-DF2 missed our pass mark (0.2 eV and 25%, with differences under 50% off and 85% right in sign). RPBE met it. Trends between faces are barely tested. No measured case had a halogen, a precursor or a large ligand, or was on Mo or a silicide.", "In all 26 whole reactions that were checked against tabulated enthalpies (of metal halides, carbonyls and RuO₄), all four methods put the way from the gaseous precursor to the film too far uphill, by a mean 1.6 to 1.9 eV a molecule (47% to 57% of the mean size). Their spread doesn't show this error, and how it's shared among the steps is unknown.", "A random 162 steps were searched again on PET-MAD alone, about three times as hard and from another seed. In rev-vdW-DF2 its top was over 0.1 eV lower (about 14% of a typical barrier) in 24, and that much higher in 11. Only 10 of the lower ones were converged saddles that lead to the products, and those were at most 0.5 eV lower.", "As a test of the program alone, VASP made r²SCAN+rVV10 single points on the same structures for 1099 steps of smaller fragments without spin. Its barriers differed from our DFT code's by a mean 0.004 eV (0.6% of their mean size), and by at most 0.03."], "outcome": "The top is a saddle that was converged on DFT's forces, with a negative curvature along its mode. DFT relaxations from its two sides gave the structures before and after it. Those could stop at 0.05 eV/Å, so either may be a shelf and no true minimum.", "top_above_the_reactants_eV": {"rev-vdW-DF2": 1.43, "r²SCAN+rVV10": 1.78, "optB88-vdW": 1.42, "RPBE": 1.83, "range": "0.41 eV, 25% of their mean size (0.36 eV without RPBE)"}, "reaction_energy_eV": {"rev-vdW-DF2": -0.51, "r²SCAN+rVV10": -0.44, "optB88-vdW": -0.36, "RPBE": -0.75, "range": "0.39 eV, 76% of their mean size (0.15 eV without RPBE)", "signs": "agree"}, "rates": {"about": "By transition-state theory, at kT/h over the highest in free energy of the top and the two sides, with no tunnelling, diffusion or count of equivalent paths. Where two fragments meet, a constant is per site, and is to be multiplied by both coverages. The adsorbate's atoms vibrate harmonically on a rigid slab, with imaginary modes and those under 50 cm⁻¹ raised to that, which understates the entropy of what is loosely bound.", "°C": [200, 300, 400], "forward": {"rev-vdW-DF2_zero_point_change_to_the_top_eV": -0.02, "rev-vdW-DF2_prefactor_over_the_top_at_300_°C_per_s": "1.7e+12", "log10_rate_constant_per_s": {"rev-vdW-DF2": [-2.8, -0.1, 1.7], "r²SCAN+rVV10": [-6.5, -3.2, -0.9], "optB88-vdW": [-2.7, -0.1, 1.8], "RPBE": [-7.0, -3.6, -1.2], "range": [4.3, 3.5, 3.0], "range_without_RPBE": [3.8, 3.1, 2.7]}}, "backward": {"rev-vdW-DF2_zero_point_change_to_the_top_eV": -0.04, "rev-vdW-DF2_prefactor_over_the_top_at_300_°C_per_s": "2.4e+12", "log10_rate_constant_per_s": {"rev-vdW-DF2": [-7.8, -4.3, -1.7], "r²SCAN+rVV10": [-10.8, -6.7, -3.9], "optB88-vdW": [-6.2, -3.0, -0.6], "RPBE": [-14.7, -9.9, -6.6], "range": [8.5, 6.9, 6.0], "range_without_RPBE": [4.6, 3.7, 3.3]}}}, "in_rev-vdW-DF2": {"apart": {"MoBr4*": "Mo to 1 Mo and 2 Si; Br to 1 Si (×4)", "SiCl3*": "Si to 1 Si", "MoBr3*": "Mo to 2 Mo and 5 Si; Br to 1 Si (×3)", "SiBrCl3*": "no bond to the slab"}, "along_the_path": {"before": {"eV_against_the_top_on_the_structures_mesh": -0.42, "parting_Mo1–Br2_Å": 2.49, "forming_Br2–Si7_Å": 4.05, "bonded": "Mo to 1 Mo and 2 Si; Br to 1 Si; Si to 1 Si; Cl to 1 Si"}, "top": {"eV_against_the_top_on_the_structures_mesh": 0.0, "parting_Mo1–Br2_Å": 3.4, "forming_Br2–Si7_Å": 2.72, "bonded": "Mo to 1 Mo and 2 Si; Br to 1 Si (×2); Si to 1 Si; Cl to 1 Si"}, "after": {"eV_against_the_top_on_the_structures_mesh": -0.69, "parting_Mo1–Br2_Å": 4.8, "forming_Br2–Si7_Å": 2.41, "bonded": "Mo to 1 Mo and 2 Si; Br to 1 Si (×2); Si to 1 Si; Cl to 1 Si"}}, "at_the_top": {"bonds_to_the_slab_Å": {"Mo1–Si(s)": [2.4, 2.47], "Mo1–Mo(s)": [3.19], "Br2–Si(s)": [2.47], "Br5–Si(s)": [2.5], "Si7–Si(s)": [2.55], "Cl9–Si(s)": [2.23]}, "own_bonds_Å": {"Mo1–Br3": 2.55, "Mo1–Br4": 2.43, "Mo1–Br5": 2.66, "Br2–Si7": 2.72, "Cl6–Si7": 2.08, "Si7–Cl8": 2.1, "Si7–Cl9": 2.49}, "bader_charge_e": -1.54, "bader_charges_e": {"Mo1": 0.8, "Br2": -0.51, "Br3": -0.44, "Br4": -0.39, "Br5": -0.49, "Cl6": -0.71, "Si7": 1.61, "Cl8": -0.72, "Cl9": -0.68}, "work_function_eV": {"clean": 4.58, "with_it": 5.29}, "d_band_centre_of_the_bonded_atoms_when_clean_eV": -0.28, "moment_of_the_cell_μB": 0.46, "largest_move_of_a_slab_atom_Å": 0.34, "wavenumbers_cm-1": "60i 22 30 41 44 49 66 71 79 82 88 96 97 112 115 132 135 139 157 186 200 203 207 268 274 454 512", "structure_Å": "Mo1 0.00 0.00 1.68; Br2 2.73 -1.92 2.38; Br3 -2.06 1.34 2.37; Br4 1.62 1.28 2.97; Br5 -1.59 -2.06 2.26; Cl6 4.01 -4.68 4.01; Si7 4.73 -3.75 2.29; Cl8 6.02 -2.17 2.80; Cl9 6.72 -5.24 2.24; Mo(s) -1.41 -0.02 -1.18; Si(s) 0.92 -0.95 -0.40; Si(s) 0.21 1.75 0.06; Si(s) 3.46 -1.67 0.03; Si(s) -2.68 -1.83 0.03; Si(s) 4.22 -4.14 -0.18; Si(s) 6.88 -5.04 0.03"}}, "notes": ["SiBrCl3* is taken as it lands from the gas, with no full bond from its Si to the slab. A form with one may be much lower, and may be the one in which it lands on another face.", "Past the top further bonds part, to give MoBr3* + SiBrCl2* + Cl*, so the path doesn't end at the equation's products, and any backward rate follows only from detailed balance."], "run_times": ["a search for a fragment's poses with the learned potential PET-MAD (89 atoms): 1,270 s on 16 vCPUs (AMD EPYC).", "a search for a step's saddles with the learned potential PET-MAD (93 atoms): 2,725 s on 16 vCPUs (AMD EPYC).", "rev-vdW-DF2 search for a saddle and its ends in our DFT code, with the learned potential PET-MAD choosing the steps, 2 runs (93 atoms): 928 to 1,097 s each on 16 vCPUs (AMD EPYC).", "rev-vdW-DF2 relaxation of a slab in our DFT code (84 atoms): 23 s on 16 vCPUs (AMD EPYC).", "rev-vdW-DF2 single point on a slab in our DFT code, with a search for lower electronic states, 3 runs (84 to 93 atoms): 18 to 504 s each on 16 vCPUs (AMD EPYC).", "r²SCAN+rVV10 single point on a slab in our DFT code, with a search for lower electronic states, 2 runs (84 to 93 atoms): 123 to 369 s each on 16 vCPUs (AMD EPYC).", "optB88-vdW single point on a slab in our DFT code, with a search for lower electronic states, 2 runs (84 to 93 atoms): 34 to 445 s each on 16 vCPUs (AMD EPYC).", "RPBE single point on a slab in our DFT code, with a search for lower electronic states, 2 runs (84 to 93 atoms): 23 to 174 s each on 16 vCPUs (AMD EPYC).", "searches for saddles and their ends with a learned potential, and not DFT (93 atoms): 33 s on one shared H100.", "rev-vdW-DF2 force constants of an adsorbate by finite differences in our DFT code, 2 runs (93 atoms): 297 to 482 s each on 16 vCPUs (AMD EPYC)."]}